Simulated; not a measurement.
{"formula": "TaCl4", "space_group": "C2/m", "property": "Seebeck coefficient against doping and temperature", "of": {"carriers": "holes"}, "method": {"name": "Boltzmann equation at a constant relaxation time, on r²SCAN's bands with spin–orbit coupling and without rVV10", "program": "The DFT code and BoltzTraP2 26.3.1", "known_error": "In our only tests with gaps over 1 eV in r²SCAN, on three oxides and TiCoSb, whose gaps reach 2.2 eV, it fell short of all 14 measured coefficients, typically by a third."}, "notes": ["Each mass is that of one parabolic band with as many holes and the same conductivity or Seebeck coefficient. Those are of the holes alone, and count the undoped crystal's own among them.", "The values without an axis are for grains of all orientations side by side. In so low a symmetry the axes are the conductivity's principal ones, which are found anew at each doping and temperature.", "While one sign of carrier conducts, the coefficient depends on how the relaxation time changes with energy, and not on its length. The second set of values has scattering in proportion to the density of states, which in doped crystals missed measurements by more, nearly always falling short, and sometimes had the wrong sign.", "The highest power factor is sought among the dopings of 10¹⁷ to 10²¹ per cm³ that give the coefficient the carriers' own sign, and leave the Fermi level within 0.5 eV of the gap.", "Doping only moves the Fermi level in the static crystal's bands, which is crude at 10²¹ per cm³. Phonon drag and polarons are left out, and whether the crystal can be so doped or so heated isn't calculated.", "The remaining notes are on the crystal's structure and ground state.", "The gap of a halide in r²SCAN+rVV10 is typically 25 to 35% too narrow, by our tests."], "caution": "Some of these results are doubtful; see the notes after them.", "structure": {"cell": {"a": 11.755, "b": 6.752, "c": 8.177, "beta": 131.78}, "sites": [["Ta", "4g", 0, 0.2185, 0], ["Cl", "4i", 0.2172, 0, 0.1814], ["Cl", "4i", 0.3116, 0, 0.8423], ["Cl", "8j", 0.0299, 0.2446, 0.3078]], "relaxed_in": "r²SCAN+rVV10", "starting_structure": "a measured one from the Crystallography Open Database"}, "values": {"net_doping_per_cm3": [1e+18, 1e+19, 1e+20, 1e+21], "seebeck_coefficient_microvolt_per_K": {"300 K": [776, 578, 379, 171], "600 K": [777, 579, 380, 171], "900 K": [-660, 479, 379, 171]}, "seebeck_coefficient_with_scattering_by_density_of_states_microvolt_per_K": {"300 K": [778, 579, 380, 173], "600 K": [762, 580, 381, 173], "900 K": [-878, -245, 365, 172]}, "seebeck_coefficient_by_axis_microvolt_per_K": {"best conducting": {"300 K": [776, 578, 379, 171], "600 K": [777, 579, 380, 171], "900 K": [-840, 520, 379, 171]}, "second": {"300 K": [777, 579, 380, 172], "600 K": [778, 580, 380, 172], "900 K": [-499, 504, 380, 172]}, "third": {"300 K": [776, 577, 378, 170], "600 K": [774, 578, 379, 171], "900 K": [-553, 304, 376, 171]}}, "conductivity_over_relaxation_time_1e18_per_ohm_m_s": {"300 K": [0.00035, 0.0035, 0.034, 0.3], "600 K": [0.00018, 0.0018, 0.018, 0.16], "900 K": [0.00081, 0.0013, 0.012, 0.1]}, "conductivity_over_relaxation_time_by_axis_1e18_per_ohm_m_s": {"best conducting": {"300 K": [0.00063, 0.0063, 0.062, 0.55], "600 K": [0.00032, 0.0032, 0.032, 0.28], "900 K": [0.0011, 0.0022, 0.021, 0.19]}, "second": {"300 K": [0.00025, 0.0025, 0.025, 0.22], "600 K": [0.00013, 0.0013, 0.013, 0.11], "900 K": [0.00094, 0.0009, 0.0085, 0.076]}, "third": {"300 K": [0.00016, 0.0016, 0.016, 0.14], "600 K": [8.3e-05, 0.00082, 0.0082, 0.073], "900 K": [0.0004, 0.00066, 0.0055, 0.049]}}, "undoped_seebeck_coefficient_microvolt_per_K": {"900 K": -805}, "undoped_seebeck_coefficient_with_scattering_by_density_of_states_microvolt_per_K": {"900 K": -794}, "undoped_seebeck_coefficient_by_axis_microvolt_per_K": {"best conducting": {"900 K": -827}, "second": {"900 K": -772}, "third": {"900 K": -807}}, "undoped_conductivity_over_relaxation_time_1e18_per_ohm_m_s": {"900 K": 0.0023}, "undoped_conductivity_over_relaxation_time_by_axis_1e18_per_ohm_m_s": {"best conducting": {"900 K": 0.0034}, "second": {"900 K": 0.0024}, "third": {"900 K": 0.001}}, "undoped_carriers_of_each_sign_per_cm3": {"900 K": 3.4e+17}, "fermi_level_below_the_valence_band_top_eV": {"300 K": [-0.22, -0.16, -0.1, -0.03], "600 K": [-0.45, -0.33, -0.21, -0.08], "900 K": [-0.67, -0.5, -0.32, -0.13]}, "conductivity_mass_in_electron_masses": {"300 K": [82, 82, 83, 93], "600 K": [160, 160, 160, 180], "900 K": [240, 240, 240, 270]}, "seebeck_mass_in_electron_masses": {"300 K": [9.0, 8.9, 8.8, 7.4], "600 K": [4.5, 4.5, 4.4, 3.7], "900 K": [3.0, 3.0, 3.0, 2.5]}, "highest_power_factor_over_relaxation_time_1e10_W_per_m_K2_s": {"300 K": 0.93, "600 K": 0.48, "900 K": 0.32}, "doping_at_that_power_factor_per_cm3": {"300 K": 7e+20, "600 K": 7e+20, "900 K": 7e+20}, "seebeck_coefficient_at_that_power_factor_microvolt_per_K": {"300 K": 204, "600 K": 208, "900 K": 208}, "gap_of_these_bands_eV": 1.37}, "ground_state": {"method": "r²SCAN+rVV10", "program": "dft", "energy_above_hull_meV_per_atom": 8, "magnetic_order": "none"}, "notes_on_the_results": {"notes": ["The undoped crystal's own electrons and holes change the coefficient by 10 μV/K or more up to 10¹⁹ per cm³ at 900 K, and the second set's often at heavier doping and lower temperature too. Those values, of which some even have their sign reversed, hang on the gap, and on giving electrons and holes the same relaxation time. r²SCAN usually makes a gap too narrow. HSE06 gives these bands a gap of 2.09 eV.", "The holes are so heavy that they may hop rather than move in bands, which the calculation assumes.", "The bands have a gap of 1.37 eV, against a gap of 1.39 eV without spin–orbit coupling.", "Within 0.3 eV of their top, the valence bands have maxima at a point near k = (0.6, 0.21, −0.72) (one valley). Here k is in the reciprocal axes of the conventional cell. Valleys with a barrier of under 15 meV between them count as one. Where two bands cross, the interpolation can make the crossing look like a valley.", "The sums count the calculated bands' states within 1.2 eV of the band edges, with BoltzTraP2's limit on the Fermi function's argument (fd._FD_XMAX) set to 60. For the second set, our script finds the mean squared velocity at each energy in bins of 0.005 meV, on up to eight randomly shifted k-meshes.", "BoltzTraP2 interpolated the bands from 109 k-points that symmetry leaves distinct, and misses further points near the edges by about 1 meV. As a check, the sums were repeated with those further points in the interpolation, with other random shifts. That changes the given tables of Seebeck coefficients and conductivities by 2% or less, with a coefficient's size taken as at least 86 μV/K and at most 500.", "The undoped values hang on the gap, and the coefficient above all on the assumption that electrons and holes have the same relaxation time. At 300 and 600 K so few carriers cross the gap that they aren't given.", "The remaining notes are on the crystal's structure and ground state.", "Learned potentials relaxed some other structures of this formula and put them higher, and DFT didn't calculate them, so one may still be lower."]}, "run_times": {"this_property": ["r²SCAN single point, 2 runs (10 atoms): 6 s (45 k-points) and 14 s (180 k-points) on 4 vCPUs (AMD EPYC).", "r²SCAN single point with band energies, 2 runs (10 atoms, 45 k-points): 10 s (bands at 20 k-points) and 18 s (bands at 69 k-points) on 4 vCPUs (AMD EPYC).", "r²SCAN+SOC single point with band energies, 2 runs (10 atoms, 45 k-points): 12 s (bands at 55 k-points) and 26 s (bands at 94 k-points) on 16 vCPUs (Intel Xeon).", "BoltzTraP2, band interpolation and Boltzmann transport, 2 runs (10 atoms, 4 bands): 13 s (149 irreducible k-points) and 15 s (109 irreducible k-points) on 4 vCPUs (AMD EPYC).", "BoltzTraP2, band interpolation and search for valleys (10 atoms, 4 bands, 109 irreducible k-points): 2 s on 4 vCPUs (AMD EPYC).", "Together these used 15 vCPU-minutes."]}}